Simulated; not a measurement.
{"formula": "TiCoCuGa", "space_group": "F-43m", "property": "altermagnetism and spin splitting", "method": {"name": "r²SCAN", "program": "dft", "known_error": "Its classing of a given order agreed with a second analysis for all 137 antiferromagnets in our tests, so it is as sure as the calculated order and structure."}, "notes": ["In the calculated order, spins are opposed in half of the Co–Co pairs at 4.18 Å and in all at 5.91 Å. The real crystal's pattern can be another.", "The remaining notes are on the crystal's structure and ground state.", "r²SCAN puts the magnetic metals Cr, Fe and Co too low in energy beside many of their compounds, so one that has been made can seem unstable, most of all where that element is among its competing phases.", "r²SCAN can give a metal moments that are too large, or that the real one lacks, and can choose the wrong order."], "caution": "The crystal's structure or ground state is in some doubt; see the notes after the results.", "values": {"is_altermagnet": false, "largest_spin_moment_within_a_sphere_μB": 1.41}, "structure": {"cell": {"a": 5.91}, "sites": [["Ti", "4a", 0, 0, 0], ["Co", "4c", 0.25, 0.25, 0.25], ["Cu", "4d", 0.75, 0.75, 0.75], ["Ga", "4b", 0.5, 0.5, 0.5]], "relaxed_in": "r²SCAN", "starting_structure": "a calculated one from the Open Quantum Materials Database"}, "ground_state": {"method": "r²SCAN", "program": "dft", "energy_above_hull_meV_per_atom": 61, "magnetic_order": "antiferromagnetic"}, "notes_on_the_results": {"notes": ["It isn't an altermagnet, since a translation takes one spin's atoms to the other's, which makes the two spins' bands the same at every k-point. None of the orders that were searched is one.", "The remaining notes are on the crystal's structure and ground state.", "In its magnetic order, a distortion strains the crystal by up to 0.2% and shifts atoms by up to 0.02 Å, which is averaged out in the structure that is given."]}}